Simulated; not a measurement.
{"formula": "Y3RuBr3", "space_group": "P2_1/m", "property": "Bader charges", "method": {"name": "r²SCAN+rVV10, with Bader's analysis of the density", "program": "our DFT code", "known_error": "In our tests on over 100 crystals, our DFT code's and VASP's mean charges of an element differed by 0.01 e in the median, and by about 0.3 e at most, in perchlorates, where our DFT code's match a calculation with all the electrons."}, "notes": ["Sites are numbered by element in the order of the structure's list, and are given only where an element's atoms differ by 0.05 e or more.", "A Bader charge is not an oxidation state: in a salt it's usually smaller, and in an alloy it also counts how the atoms share the space.", "Our own script averages the atoms' charges, and gives any maximum of the density on a bond between two like atoms of a non-metal or metalloid to those atoms.", "Electrons between the atoms, as in an electride, count as an atom's unless the density has a maximum there."], "caution": "The crystal's structure or ground state is in some doubt; see the notes after the results.", "structure": {"cell": {"a": 8.308, "b": 4.052, "c": 11.71, "beta": 93.35}, "sites": [["Y", "2e", 0.1084, 0.25, 0.3334], ["Y", "2e", 0.1428, 0.25, 0.862], ["Y", "2e", 0.7248, 0.25, 0.8902], ["Ru", "2e", 0.056, 0.25, 0.0985], ["Br", "2e", 0.1366, 0.25, 0.6008], ["Br", "2e", 0.5683, 0.25, 0.133], ["Br", "2e", 0.6452, 0.25, 0.6326]], "relaxed_in": "r²SCAN+rVV10", "starting_structure": "a calculated one from the Alexandria database"}, "values": {"mean_charges_e": {"Y": 1.61, "Ru": -2.41, "Br": -0.81}, "charges_of_unlike_sites_e": {"Y1": 1.74, "Y2": 1.49, "Y3": 1.6, "Br1": -0.81, "Br2": -0.86, "Br3": -0.76}, "mean_basin_volumes_Å3": {"Y": 17.0, "Ru": 31.9, "Br": 37.4}}, "ground_state": {"method": "r²SCAN+rVV10", "program": "our DFT code", "energy_above_hull_meV_per_atom": 7, "magnetic_order": "none"}, "notes_on_the_results": {"notes": ["The remaining notes are on the crystal's structure and ground state.", "Learned potentials relaxed some other structures of this formula and put them higher, and DFT didn't calculate them, so one may still be lower."]}, "run_times": {"this_property": ["Our DFT code, r²SCAN+rVV10 single point with Bader charges (14 atoms, 216 k-points): 34 s on 16 vCPUs (Intel Xeon)."]}}